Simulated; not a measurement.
{"formula": "C18H20CuN6O14", "space_group": "P-1", "property": "relaxed structure and formation energy", "method": {"name": "r²SCAN+rVV10", "program": "dft", "known_error": "On molecular and organic crystals with hydrogen in our tests, none with a Hubbard U, it put 14 formation energies 0.1 eV per atom below their measured enthalpies, and made volumes 5% too small, on average. Its competing phases and elements may have used any of our builds. Put on one zero, their energies agreed within 0.13 meV per atom in nine of ten, but about one magnetic run in fifty ended in another state."}, "notes": ["The hull is built from a list of measured and predicted phases of these elements, in the same method. Most of those were relaxed by a learned potential and then loosely by DFT, which in a few left the potential's cell as it was.", "In our tests the cohesive energies of 22 transition metals missed by 0.4 eV per atom on average, and a compound carries its elements' errors in proportion.", "The formation energy leaves out zero-point energy, which matters with so much hydrogen, and in our tests those of compounds rich in N–H bonds lay 0.06 to 0.19 eV per atom below their measured enthalpies.", "The cohesive energy is relative to free atoms, and not to free molecules.", "An organic compound can lie far above the hull and still keep, since its bonds change only over high barriers.", "The groups are judged by their atoms' distances, and leave out bonds to metals.", "A label such as C1 counts that element's sites, in the structure's order.", "The formation energy is relative to fcc Cu, graphite, O₂ molecules, N₂ molecules and H₂ molecules.", "Our list of phases has no other structure of this formula, so none was compared.", "r²SCAN binds monovalent Cu in oxides too weakly against divalent Cu and the metal, by about 0.1 eV for each Cu atom in our test against measurement. So it makes Cu₂O unstable against CuO and Cu, though the real one is stable.", "Without a U, the gap in r²SCAN+rVV10 of a compound with moments on an open d shell can be several times too narrow.", "r²SCAN+rVV10 can choose the wrong magnetic order, or give one to a crystal that really has none."], "caution": "Some of these results are doubtful; see the notes after them.", "values": {"formation_energy_eV_per_atom": -0.33, "energy_above_hull_meV_per_atom": 399, "cohesive_energy_eV_per_atom": 4.71, "band_gap_eV": 1.75, "gap_is_direct": false, "least_direct_gap_eV": 1.79, "density_g_per_cm3": 1.86, "volume_Å3_per_atom": 9.18, "magnetic_order": "ferromagnetic", "kind_of_order_is_decided_in_this_method": false, "net_moment_μB_per_formula_unit": 1.0, "covalent_groups_of_non_metals_per_formula_unit": {"C2H8N": 2, "C7H2N2O7": 2}, "dimensions_of_bonding": 0, "is_polar": false, "nearest_neighbours_Å": {"N–H": 1.02, "C–H": 1.08, "O–N": 1.22, "C–O": 1.25, "C–C": 1.37, "Cu–O": 1.92}, "neighbours": {"Cu": "6 O (2 at 1.92, 2 at 1.93 and 2 at 2.58 Å) [CuO₄ square]", "C1 and C4": "3 H at 1.09 Å and 1 N at 1.48 Å", "C2": "2 O at 1.25 and 1.28 Å (121° apart) and 1 C at 1.49 Å", "C3": "3 C (1 at 1.38, 1 at 1.44 and 1 at 1.49 Å)", "C5": "1 O at 1.27 Å and 2 C at 1.44 and 1.45 Å", "C6 and C8": "1 H at 1.08 Å and 2 C at 1.37 to 1.39 Å (C–C–C 118 to 122°)", "C7 and C9": "2 C at 1.37 to 1.45 Å and 1 N at 1.43 to 1.44 Å", "O1 and O3": "1 C at 1.27 to 1.28 Å and 1 Cu at 1.92 to 1.93 Å (C–O–Cu 127 to 129°)", "O2": "1 C at 1.25 Å", "O4, O5 and O6": "1 N at 1.22 to 1.24 Å", "O7": "1 N at 1.24 Å and 1 Cu at 2.58 Å (N–O–Cu 123°)", "N1": "2 H at 1.02 and 1.05 Å (107° apart) and 2 C at 1.48 Å (C–N–C 113°)", "N2 and N3": "2 O at 1.22 to 1.24 Å (122 to 123° apart) and 1 C at 1.43 to 1.44 Å", "H1": "1 N at 1.05 Å, facing 1 O at 1.67 Å (N–H···O 171°)", "H2, H3, H5, H6, H7, H8, H9 and H10": "1 C at 1.08 to 1.09 Å", "H4": "1 N at 1.02 Å, facing 1 O at 2.35 Å (N–H···O 113°)"}, "shortest_distances_of_other_pairs_Å": {"Cu–C": 2.88}, "lowest_mixture_of_other_formulas": [{"formula": "NH4HCO3", "space_group": "Pccn", "share_of_atoms": 0.593, "formation_energy_eV_per_atom": -0.965, "structure_is_from": "the Materials Project"}, {"formula": "C", "share_of_atoms": 0.195}, {"formula": "C3H3O3N3", "space_group": "C2/c", "share_of_atoms": 0.17, "formation_energy_eV_per_atom": -0.711, "structure_is_from": "the Materials Project"}, {"formula": "CO2", "space_group": "Pa-3", "share_of_atoms": 0.025, "formation_energy_eV_per_atom": -1.384, "structure_is_from": "the Materials Project"}, {"formula": "Cu", "share_of_atoms": 0.017}], "energy_above_that_mixture_meV_per_atom": 399}, "structure": {"cell": {"a": 6.748, "b": 7.777, "c": 10.937, "alpha": 77.42, "beta": 86.31, "gamma": 75.26}, "sites": [["Cu", "1a", 0, 0, 0], ["C", "2i", 0.0271, 0.6364, 0.7522], ["C", "2i", 0.1082, 0.0842, 0.7368], ["C", "2i", 0.2708, 0.1688, 0.7654], ["C", "2i", 0.2814, 0.1509, 0.3536], ["C", "2i", 0.3081, 0.1858, 0.8899], ["C", "2i", 0.3889, 0.229, 0.6657], ["C", "2i", 0.475, 0.2676, 0.899], ["C", "2i", 0.4055, 0.6776, 0.2009], ["C", "2i", 0.4506, 0.6958, 0.3185], ["O", "2i", 0.0171, 0.9641, 0.1782], ["O", "2i", 0.099, 0.0635, 0.627], ["O", "2i", 0.2122, 0.1286, 0.9879], ["O", "2i", 0.1907, 0.5683, 0.4109], ["O", "2i", 0.3939, 0.3285, 0.0952], ["O", "2i", 0.3528, 0.6844, 0.5238], ["O", "2i", 0.2868, 0.7261, 0.962], ["N", "2i", 0.0577, 0.2281, 0.3615], ["N", "2i", 0.3248, 0.6457, 0.4235], ["N", "2i", 0.5299, 0.2906, 0.0189], ["H", "2i", -0.0112, 0.1185, 0.3732], ["H", "2i", -0.0328, 0.5174, 0.7593], ["H", "2i", -0.0191, 0.6976, 0.8331], ["H", "2i", 0.0219, 0.2826, 0.4396], ["H", "2i", 0.1931, 0.6003, 0.7431], ["H", "2i", 0.3104, 0.0925, 0.2706], ["H", "2i", 0.3264, 0.0463, 0.4378], ["H", "2i", 0.3617, 0.2576, 0.3458], ["H", "2i", 0.2808, 0.6209, 0.1865], ["H", "2i", 0.3563, 0.2152, 0.5735]], "relaxed_in": "r²SCAN+rVV10", "before_relaxation": {"source": "a measured one from the Crystallography Open Database", "space_group": "P-1", "cell": {"a": 6.803, "b": 8.47, "c": 11.01, "alpha": 73.64, "beta": 87.81, "gamma": 75.05}, "sites": [["Cu", "1a", 0, 0, 0], ["C", "2i", 0.0543, 0.6516, 0.7477], ["C", "2i", 0.1131, 0.0862, 0.7371], ["C", "2i", 0.2648, 0.1695, 0.7693], ["C", "2i", 0.2729, 0.1499, 0.3429], ["C", "2i", 0.2835, 0.1927, 0.8909], ["C", "2i", 0.3914, 0.2262, 0.6743], ["C", "2i", 0.4357, 0.2749, 0.9045], ["C", "2i", 0.4365, 0.674, 0.1877], ["C", "2i", 0.4606, 0.7002, 0.3039], ["O", "2i", 0.0078, 0.9675, 0.1794], ["O", "2i", 0.1093, 0.0688, 0.6293], ["O", "2i", 0.1815, 0.1409, 0.9885], ["O", "2i", 0.2073, 0.5704, 0.3872], ["O", "2i", 0.3095, 0.4032, 0.0592], ["O", "2i", 0.3365, 0.6882, 0.5023], ["O", "2i", 0.3845, 0.7569, 0.9142], ["N", "2i", 0.0526, 0.2031, 0.3572], ["N", "2i", 0.3265, 0.6489, 0.404], ["N", "2i", 0.4545, 0.3087, 0.0258], ["H", "2i", 0.0005, 0.1153, 0.3627], ["H", "2i", 0.0084, 0.553, 0.7493], ["H", "2i", 0.0256, 0.6789, 0.8266], ["H", "2i", 0.0297, 0.2313, 0.4295], ["H", "2i", 0.1983, 0.6285, 0.7356], ["H", "2i", 0.2992, 0.1188, 0.2654], ["H", "2i", 0.3323, 0.0538, 0.4131], ["H", "2i", 0.3315, 0.2422, 0.341], ["H", "2i", 0.337, 0.6234, 0.173], ["H", "2i", 0.3757, 0.214, 0.5941]]}}, "measured": ["Measured at 293 K: a = 6.803 Å, b = 8.470 Å, c = 11.010 Å, α = 73.64°, β = 87.81° and γ = 75.05° (Guo et al., CrystEngComm, 2019; COD 7231906). The relaxed volume is 7.8% smaller. In the measured cell, the relaxed fractional coordinates put the farthest atom 0.88 Å from its measured place."], "notes_on_the_results": {"notes": ["DFT reaches this structure both by itself and after a learned potential has taken the relaxation's first steps. No distortion of lower symmetry was looked for, except any that an order of spins or orbitals brings, so the crystal may be unstable against one.", "The lowest orders that were compared lie within 1 meV per magnetic atom of each other, so in this method the crystal would order only below about 10 K, if at all, unless other pairs of spins couple more strongly.", "The crystal's relaxation moved far from the starting structure.", "Its volume ends 8% smaller and its cell's b ends 8% shorter than in the measured structure from which it began. The calculation leaves out thermal and zero-point expansion.", "The strongest bonds, judged by their lengths, form separate CuC₁₄O₁₄N₄H₄ and C₂H₈N groups, and the shortest contact between those is O–H at 1.67 Å. Between atoms other than H it is Cu–O at 2.58 Å.", "The magnetic order is undecided, since the lowest states are too close to rank with confidence.", "The band gap runs from the top of the valence bands at the zone-boundary point k = (0.5, 0, 0.5) in the majority spin to the bottom of the conduction bands at the zone-boundary point k = (0, 0, 0.5) in the other. The least direct gap within one spin lies at the zone-boundary point k = (0, 0, 0.5). Here k is in the reciprocal axes of the conventional cell."]}, "run_times": {"relaxation_and_ground_state": ["The learned potential PET-MAD, first guess at the structure, which DFT may not use (59 atoms): 39 s on 4 vCPUs (AMD EPYC).", "r²SCAN+rVV10 single point, 24 runs: from 7 s (59 atoms, 12 k-points, spin-polarised, light settings) to 44 s (118 atoms, 18 k-points, spin-polarised, light settings) on 16 vCPUs, summing to 7.0 min.", "r²SCAN+rVV10 relaxation, 9 runs (spin-polarised): from 10 s (59 atoms, 12 k-points, 2 steps) to 3.5 min (118 atoms, 12 k-points, 16 steps) on 16 vCPUs, summing to 12 min.", "r²SCAN+rVV10 single point with band energies, 2 runs (59 atoms, 96 k-points, spin-polarised): 3.1 min (bands at 110 k-points) and 3.3 min (bands at 97 k-points) on 16 vCPUs (Intel Xeon).", "Together these used 6.9 vCPU-hours."]}}